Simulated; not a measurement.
{"material": "amorphous ZrO₂ on AlGaAs₂", "family": "amorphous insulators on silicon, germanium and other cubic channels", "design": {"channel": "AlGaAs2", "host": "Zr", "guest": null, "share": 0.1, "nitrogen": 0}, "what": "one periodic stack of amorphous ZrO₂ and AlGaAs₂(001), with two interfaces", "formula": "Al24Ga24Zr42As40O96", "method": "A stack is periodic, with two abrupt interfaces on AlGaAs₂(001), and has no native oxide, interlayer, hydrogen or fixed charge. Both of the channel's faces end in Al and Ga. The insulator has just enough extra anions to take the electrons of the faces' cut bonds. The channel is an unstrained, ordered cell of eight atoms, and not a random alloy. The insulator was melted and quenched between the faces by the learned potential PET-MAD, with every mass set to 25 u, under restraints that keep the channel whole, its back bonds free of anions, the anions apart and the film unpolarised. Then r²SCAN relaxed it for up to about eight steps at one k-point, with the channel's inner planes held, and lined up the two sides by the potentials at their atoms. The insulator's edges are medians over 6 cells of the glass alone, which PET-MAD quenched and r²SCAN relaxed. They are from PBE0 with 1/ε∞ of exact exchange, in one snapshot of PET-MAD's zero-point and 300 K vibrations. The channel's edges are HSE06's at r²SCAN's lattice, with the valence edge raised as spin–orbit coupling raises r²SCAN's. The code is our DFT code, but for the channel's lattice and spin–orbit shift and the glass's ε∞, which are VASP's.", "check_against_measurements": {"summary": "This method failed its check, against internal photoemission from one group on 12 channels and photoemission from seven groups on silicon. Between channels, a change in the insulator's conduction edge over the channel's valence edge was 0.68 eV off (root mean square), where 0.5 was allowed and predicting no change gives 0.70. A change of insulator was 0.69 eV off for electrons, against 0.64, and 0.87 for holes, against 0.92. Without silica, both were about twice as far off as predicting no change. Against internal photoemission, the conduction edges of insulators other than silica lay 0.5 eV too low on silicon, on average, and 0.5 eV too high on germanium. Barriers for holes were 0.7 eV too high on average, and Al₂O₃'s and HfO₂'s on silicon 0.9 to 2.3 eV too high. Nine of the alloy channels weren't compared, SiGe among them. The channel's gap, which the barrier for electrons subtracts, is unchecked, as are the density, the permittivity and the bonds.", "properties": {}}, "caveats": ["The potential feels no long-range field, and it sets where the ions near the interface end up, and so the interface's dipole. Melting eight pairs again in r²SCAN moved their mean barriers by up to 0.7 eV, and the standard errors leave that out.", "A stack has a gap if r²SCAN gives it over 0.3 eV at its one k-point. The others are averaged in, and the mean is unsound if they are the majority.", "By our own rule, a cell is partly crystallised if its cations' strongest Bragg peak is over half a perfect crystal's. Glassy ones have 0.15 to 0.4 of it, and some lie between.", "The hybrid's gaps of these glasses can miss those of real films by about 2 eV either way. Silica's is 9.9 eV against a measured 8.9 (Afanas'ev and Stesmans, 2000)."], "this_stack": {"electron_barrier_ev": 0.744, "hole_barrier_ev": 2.968, "r2scan_gap_at_one_k_point_ev": 2.071}, "mean_of_all_stacks": {"electron_barrier_ev": 0.765, "hole_barrier_ev": 2.947, "percent_with_a_gap": 100.0}, "partly_crystallised": false, "strongest_bragg_peak_of_the_cations": 0.421, "mean_atom_of_the_channel_faces": {"bonds_to_insulator_anions": 2.062, "bonds_to_insulator_cations": 0.062, "bonds_along_the_face": 0.0, "share_with_under_four_bonds": 0.0}, "largest_force_left_ev_angstrom": 0.141, "quench_ps": 13.8, "structure_from_learned_potential": {"lattice_angstrom": [[11.347, 0.0, 0.0], [0.0, 11.347, 0.0], [0.0, 0.0, 30.402]], "sites_fractional": [["Al", 0.0323, 0.0146, 0.4688], ["Ga", 0.236, 0.2457, 0.4663], ["Al", 0.9737, 0.4796, 0.4715], ["Ga", 0.2638, 0.7411, 0.4611], ["Al", 0.5142, 0.0242, 0.4703], ["Ga", 0.753, 0.2443, 0.4679], ["Al", 0.5226, 0.5166, 0.4686], ["Ga", 0.7289, 0.7146, 0.4677], ["As", 0.1206, 0.3817, 0.4231], ["As", 0.3758, 0.1279, 0.4208], ["As", 0.1333, 0.8749, 0.4199], ["As", 0.3874, 0.6171, 0.4171], ["As", 0.6275, 0.3735, 0.4219], ["As", 0.8856, 0.1228, 0.4227], ["As", 0.6205, 0.8711, 0.4261], ["As", 0.8782, 0.622, 0.4217], ["Al", 0.9999, 0.2505, 0.3743], ["Ga", 0.2515, 0.0012, 0.3733], ["Al", 0.0021, 0.7526, 0.3748], ["Ga", 0.2527, 0.4994, 0.3737], ["Al", 0.5022, 0.2531, 0.3743], ["Ga", 0.7526, 0.9972, 0.377], ["Al", 0.5024, 0.7526, 0.3734], ["Ga", 0.7503, 0.498, 0.3743], ["As", 0.1246, 0.125, 0.3266], ["As", 0.3754, 0.375, 0.3266], ["As", 0.1246, 0.625, 0.3266], ["As", 0.3754, 0.875, 0.3266], ["As", 0.6246, 0.125, 0.3266], ["As", 0.8754, 0.375, 0.3266], ["As", 0.6246, 0.625, 0.3266], ["As", 0.8754, 0.875, 0.3266], ["Al", 0.0, 0.0, 0.2799], ["Ga", 0.25, 0.25, 0.2799], ["Al", 0.0, 0.5, 0.2799], ["Ga", 0.25, 0.75, 0.2799], ["Al", 0.5, 0.0, 0.2799], ["Ga", 0.75, 0.25, 0.2799], ["Al", 0.5, 0.5, 0.2799], ["Ga", 0.75, 0.75, 0.2799], ["As", 0.1246, 0.375, 0.2333], ["As", 0.3754, 0.125, 0.2333], ["As", 0.1246, 0.875, 0.2333], ["As", 0.3754, 0.625, 0.2333], ["As", 0.6246, 0.375, 0.2333], ["As", 0.8754, 0.125, 0.2333], ["As", 0.6246, 0.875, 0.2333], ["As", 0.8754, 0.625, 0.2333], ["Al", 0.0, 0.25, 0.1866], ["Ga", 0.25, 0.0, 0.1866], ["Al", 0.0, 0.75, 0.1866], ["Ga", 0.25, 0.5, 0.1866], ["Al", 0.5, 0.25, 0.1866], ["Ga", 0.75, 0.0, 0.1866], ["Al", 0.5, 0.75, 0.1866], ["Ga", 0.75, 0.5, 0.1866], ["As", 0.1246, 0.125, 0.14], ["As", 0.3754, 0.375, 0.14], ["As", 0.1246, 0.625, 0.14], ["As", 0.3754, 0.875, 0.14], ["As", 0.6246, 0.125, 0.14], ["As", 0.8754, 0.375, 0.14], ["As", 0.6246, 0.625, 0.14], ["As", 0.8754, 0.875, 0.14], ["Al", 0.0008, 0.0037, 0.0919], ["Ga", 0.2442, 0.2545, 0.0921], ["Al", 0.0016, 0.5041, 0.0915], ["Ga", 0.2429, 0.7524, 0.0922], ["Al", 0.5035, 0.001, 0.0935], ["Ga", 0.748, 0.25, 0.0919], ["Al", 0.4993, 0.5036, 0.0922], ["Ga", 0.748, 0.7506, 0.0933], ["As", 0.1235, 0.3809, 0.042], ["As", 0.3821, 0.1333, 0.0485], ["As", 0.119, 0.8777, 0.0422], ["As", 0.3728, 0.6318, 0.0468], ["As", 0.6261, 0.3804, 0.0439], ["As", 0.8779, 0.1299, 0.0452], ["As", 0.6254, 0.875, 0.0466], ["As", 0.8826, 0.6405, 0.0456], ["Al", 0.9725, 0.2783, 0.9963], ["Ga", 0.2804, 0.984, 0.0066], ["Al", 0.9684, 0.7844, 0.99], ["Ga", 0.2697, 0.4962, 0.9973], ["Al", 0.4777, 0.276, 0.9988], ["Ga", 0.7652, 0.9859, 0.0012], ["Al", 0.4816, 0.7702, 0.9999], ["Ga", 0.7746, 0.4968, 0.0032], ["Zr", 0.9138, 0.4521, 0.7821], ["Zr", 0.8816, 0.3617, 0.5526], ["O", 0.6861, 0.0704, 0.9599], ["Zr", 0.8564, 0.4353, 0.9068], ["Zr", 0.8378, 0.4407, 0.6581], ["O", 0.5413, 0.6897, 0.958], ["O", 0.7504, 0.7648, 0.6089], ["O", 0.2561, 0.0402, 0.9489], ["O", 0.9227, 0.6044, 0.6674], ["Zr", 0.1311, 0.3691, 0.8529], ["O", 0.5108, 0.4836, 0.8896], ["O", 0.2339, 0.9079, 0.5536], ["O", 0.7878, 0.0652, 0.8764], ["O", 0.0599, 0.7923, 0.7281], ["O", 0.8062, 0.4992, 0.5887], ["Zr", 0.7015, 0.922, 0.7439], ["Zr", 0.3971, 0.5699, 0.8334], ["O", 0.5466, 0.7503, 0.5796], ["Zr", 0.1451, 0.0253, 0.8081], ["Zr", 0.1642, 0.6795, 0.7751], ["Zr", 0.8576, 0.8759, 0.5552], ["O", 0.375, 0.1099, 0.6848], ["O", 0.2785, 0.0309, 0.8601], ["O", 0.1536, 0.1, 0.4899], ["O", 0.7228, 0.3103, 0.902], ["O", 0.5093, 0.9842, 0.8793], ["O", 0.3509, 0.6643, 0.7762], ["O", 0.3503, 0.8595, 0.7179], ["O", 0.9429, 0.7762, 0.8569], ["O", 0.3822, 0.7967, 0.4983], ["Zr", 0.6736, 0.6241, 0.5667], ["O", 0.7618, 0.8772, 0.8109], ["O", 0.7348, 0.426, 0.7778], ["O", 0.4383, 0.4535, 0.5086], ["O", 0.3801, 0.3839, 0.9779], ["O", 0.5131, 0.4755, 0.8026], ["O", 0.0194, 0.2104, 0.9492], ["Zr", 0.6299, 0.6402, 0.9075], ["Zr", 0.0477, 0.2571, 0.7282], ["O", 0.8072, 0.7644, 0.7369], ["Zr", 0.9778, 0.963, 0.6987], ["O", 0.9649, 0.8265, 0.6535], ["O", 0.1244, 0.5518, 0.625], ["O", 0.6369, 0.084, 0.6226], ["Zr", 0.6015, 0.8527, 0.8378], ["O", 0.455, 0.0324, 0.5258], ["O", 0.9687, 0.9993, 0.8259], ["O", 0.1786, 0.5859, 0.7118], ["Zr", 0.3731, 0.2287, 0.7306], ["O", 0.0322, 0.7099, 0.9472], ["O", 0.7524, 0.2393, 0.5354], ["Zr", 0.1139, 0.6273, 0.5531], ["O", 0.0034, 0.5009, 0.5286], ["O", 0.508, 0.3408, 0.707], ["O", 0.88, 0.3885, 0.9752], ["O", 0.6978, 0.9574, 0.5608], ["Zr", 0.7992, 0.7297, 0.6734], ["O", 0.3043, 0.1205, 0.7823], ["O", 0.7242, 0.3161, 0.6853], ["Zr", 0.4447, 0.1035, 0.8235], ["O", 0.8794, 0.9686, 0.7524], ["O", 0.0368, 0.4832, 0.8925], ["O", 0.3575, 0.4119, 0.633], ["Zr", 0.373, 0.7845, 0.5615], ["Zr", 0.3122, 0.9561, 0.6674], ["Zr", 0.4647, 0.7338, 0.7291], ["O", 0.6065, 0.8219, 0.6858], ["O", 0.2938, 0.2634, 0.5255], ["O", 0.2901, 0.6337, 0.5661], ["Zr", 0.3496, 0.923, 0.9101], ["O", 0.7876, 0.7327, 0.5252], ["Zr", 0.6341, 0.3933, 0.841], ["O", 0.2642, 0.7831, 0.8972], ["O", 0.9846, 0.6209, 0.7854], ["O", 0.2281, 0.2776, 0.9045], ["O", 0.1348, 0.0005, 0.6635], ["O", 0.7434, 0.5234, 0.8635], ["O", 0.1957, 0.6063, 0.8361], ["O", 0.4295, 0.9156, 0.6182], ["Zr", 0.2108, 0.4445, 0.6674], ["O", 0.3907, 0.8808, 0.9776], ["O", 0.8655, 0.3728, 0.4845], ["O", 0.8929, 0.2351, 0.7662], ["Zr", 0.3927, 0.3463, 0.9089], ["Zr", 0.9304, 0.8181, 0.7928], ["Zr", 0.5332, 0.4692, 0.6611], ["Zr", 0.8802, 0.9081, 0.8922], ["O", 0.2098, 0.7994, 0.6362], ["O", 0.7029, 0.2272, 0.8178], ["O", 0.9432, 0.1403, 0.6807], ["O", 0.7872, 0.9515, 0.6748], ["O", 0.1904, 0.1, 0.5934], ["O", 0.0783, 0.1844, 0.8479], ["Zr", 0.1262, 0.1208, 0.9131], ["Zr", 0.7623, 0.1406, 0.664], ["O", 0.6276, 0.6018, 0.4984], ["O", 0.5836, 0.7811, 0.7728], ["O", 0.9542, 0.0173, 0.5973], ["O", 0.0288, 0.273, 0.5617], ["O", 0.5592, 0.9945, 0.7943], ["O", 0.2308, 0.3295, 0.7227], ["Zr", 0.0322, 0.1823, 0.6156], ["O", 0.5028, 0.2439, 0.5735], ["O", 0.629, 0.122, 0.4832], ["O", 0.5033, 0.2261, 0.7771], ["O", 0.1478, 0.6653, 0.4928], ["Zr", 0.6118, 0.8944, 0.6209], ["Zr", 0.6427, 0.1501, 0.9074], ["Zr", 0.2806, 0.0843, 0.5379], ["O", 0.0803, 0.3731, 0.7873], ["O", 0.5534, 0.4934, 0.5924], ["Zr", 0.1425, 0.6478, 0.9038], ["O", 0.0317, 0.9748, 0.9113], ["O", 0.0935, 0.3085, 0.6591], ["O", 0.0914, 0.0895, 0.7479], ["Zr", 0.8792, 0.1703, 0.8277], ["O", 0.4508, 0.5987, 0.6868], ["O", 0.5024, 0.2237, 0.9457], ["Zr", 0.6613, 0.2752, 0.7497], ["Zr", 0.1057, 0.9159, 0.6005], ["O", 0.9091, 0.3492, 0.8455], ["O", 0.8597, 0.2799, 0.6197], ["O", 0.9386, 0.4119, 0.7158], ["Zr", 0.6201, 0.1271, 0.5515], ["O", 0.6849, 0.1087, 0.7239], ["O", 0.1354, 0.8471, 0.8016], ["O", 0.4982, 0.2415, 0.8648], ["O", 0.9436, 0.9478, 0.5078], ["O", 0.5056, 0.7075, 0.858], ["Zr", 0.0861, 0.6941, 0.6688], ["O", 0.3079, 0.4156, 0.8502], ["O", 0.862, 0.882, 0.9679], ["O", 0.698, 0.5568, 0.668], ["Zr", 0.4107, 0.384, 0.5644], ["O", 0.0182, 0.7727, 0.5717], ["O", 0.7047, 0.7992, 0.8912], ["O", 0.2442, 0.5497, 0.9406], ["O", 0.755, 0.5545, 0.9459]]}, "structure_after_r2scan": {"lattice_angstrom": [[11.347, 0.0, 0.0], [0.0, 11.347, 0.0], [0.0, 0.0, 30.402]], "sites_fractional": [["Al", 0.0255, 0.0094, 0.4678], ["Ga", 0.2311, 0.2416, 0.4656], ["Al", 0.9684, 0.4758, 0.4707], ["Ga", 0.2588, 0.7377, 0.4618], ["Al", 0.5106, 0.0232, 0.4686], ["Ga", 0.7478, 0.2413, 0.4671], ["Al", 0.5174, 0.5134, 0.4671], ["Ga", 0.724, 0.711, 0.4674], ["As", 0.1181, 0.3794, 0.4231], ["As", 0.3718, 0.127, 0.4201], ["As", 0.1315, 0.8723, 0.42], ["As", 0.3828, 0.6167, 0.4168], ["As", 0.6254, 0.3721, 0.4211], ["As", 0.8824, 0.1215, 0.4223], ["As", 0.6187, 0.8688, 0.426], ["As", 0.8749, 0.6211, 0.4216], ["Al", 0.9983, 0.2487, 0.3741], ["Ga", 0.2493, 0.9989, 0.373], ["Al", 0.0004, 0.7507, 0.3747], ["Ga", 0.2502, 0.4976, 0.3733], ["Al", 0.5, 0.2516, 0.3739], ["Ga", 0.7508, 0.9957, 0.3769], ["Al", 0.5003, 0.7512, 0.3733], ["Ga", 0.7491, 0.4971, 0.3739], ["As", 0.1246, 0.125, 0.3266], ["As", 0.3754, 0.375, 0.3266], ["As", 0.1246, 0.625, 0.3266], ["As", 0.3754, 0.875, 0.3266], ["As", 0.6246, 0.125, 0.3266], ["As", 0.8754, 0.375, 0.3266], ["As", 0.6246, 0.625, 0.3266], ["As", 0.8754, 0.875, 0.3266], ["Al", 0.0, 0.0, 0.2799], ["Ga", 0.25, 0.25, 0.2799], ["Al", 0.0, 0.5, 0.2799], ["Ga", 0.25, 0.75, 0.2799], ["Al", 0.5, 0.0, 0.2799], ["Ga", 0.75, 0.25, 0.2799], ["Al", 0.5, 0.5, 0.2799], ["Ga", 0.75, 0.75, 0.2799], ["As", 0.1246, 0.375, 0.2333], ["As", 0.3754, 0.125, 0.2333], ["As", 0.1246, 0.875, 0.2333], ["As", 0.3754, 0.625, 0.2333], ["As", 0.6246, 0.375, 0.2333], ["As", 0.8754, 0.125, 0.2333], ["As", 0.6246, 0.875, 0.2333], ["As", 0.8754, 0.625, 0.2333], ["Al", 0.0, 0.25, 0.1866], ["Ga", 0.25, 0.0, 0.1866], ["Al", 0.0, 0.75, 0.1866], ["Ga", 0.25, 0.5, 0.1866], ["Al", 0.5, 0.25, 0.1866], ["Ga", 0.75, 0.0, 0.1866], ["Al", 0.5, 0.75, 0.1866], ["Ga", 0.75, 0.5, 0.1866], ["As", 0.1246, 0.125, 0.14], ["As", 0.3754, 0.375, 0.14], ["As", 0.1246, 0.625, 0.14], ["As", 0.3754, 0.875, 0.14], ["As", 0.6246, 0.125, 0.14], ["As", 0.8754, 0.375, 0.14], ["As", 0.6246, 0.625, 0.14], ["As", 0.8754, 0.875, 0.14], ["Al", 0.0024, 0.0008, 0.092], ["Ga", 0.246, 0.252, 0.0925], ["Al", 0.0037, 0.5011, 0.0914], ["Ga", 0.2453, 0.749, 0.0925], ["Al", 0.5053, 0.9981, 0.0937], ["Ga", 0.7494, 0.248, 0.0926], ["Al", 0.5007, 0.5009, 0.0919], ["Ga", 0.7505, 0.7476, 0.0939], ["As", 0.1236, 0.375, 0.0416], ["As", 0.3815, 0.1277, 0.0485], ["As", 0.1191, 0.871, 0.0421], ["As", 0.3718, 0.6261, 0.0459], ["As", 0.6266, 0.375, 0.0436], ["As", 0.8771, 0.1256, 0.0454], ["As", 0.6253, 0.8683, 0.0468], ["As", 0.8821, 0.6345, 0.0453], ["Al", 0.9728, 0.2711, 0.9963], ["Ga", 0.2807, 0.9769, 0.007], ["Al", 0.9699, 0.7741, 0.9901], ["Ga", 0.27, 0.4876, 0.9968], ["Al", 0.4791, 0.2676, 0.9992], ["Ga", 0.7651, 0.9795, 0.0023], ["Al", 0.4831, 0.7625, 0.9997], ["Ga", 0.7742, 0.4907, 0.0026], ["Zr", 0.91, 0.4417, 0.7821], ["Zr", 0.8736, 0.3574, 0.5516], ["O", 0.6862, 0.057, 0.9589], ["Zr", 0.8531, 0.4238, 0.9067], ["Zr", 0.8305, 0.4319, 0.658], ["O", 0.541, 0.6807, 0.9577], ["O", 0.7458, 0.757, 0.6079], ["O", 0.2507, 0.028, 0.949], ["O", 0.9123, 0.5979, 0.6676], ["Zr", 0.1275, 0.3582, 0.8523], ["O", 0.5083, 0.4728, 0.8896], ["O", 0.2331, 0.9016, 0.5542], ["O", 0.7851, 0.0501, 0.8759], ["O", 0.0541, 0.7888, 0.7297], ["O", 0.7979, 0.4928, 0.5886], ["Zr", 0.6853, 0.9111, 0.7418], ["Zr", 0.3931, 0.5583, 0.8325], ["O", 0.5418, 0.7429, 0.579], ["Zr", 0.1418, 0.0154, 0.8086], ["Zr", 0.157, 0.672, 0.7759], ["Zr", 0.853, 0.8712, 0.5547], ["O", 0.3743, 0.092, 0.6875], ["O", 0.2746, 0.0189, 0.8606], ["O", 0.1486, 0.0932, 0.4883], ["O", 0.7232, 0.2957, 0.901], ["O", 0.5068, 0.9771, 0.8789], ["O", 0.343, 0.6463, 0.7757], ["O", 0.3406, 0.8392, 0.7178], ["O", 0.9277, 0.7742, 0.8551], ["O", 0.3775, 0.7873, 0.4998], ["Zr", 0.6674, 0.6188, 0.5659], ["O", 0.7498, 0.8727, 0.8074], ["O", 0.7317, 0.4118, 0.7775], ["O", 0.4309, 0.4461, 0.5053], ["O", 0.3791, 0.3735, 0.9783], ["O", 0.5111, 0.4638, 0.8024], ["O", 0.0172, 0.1996, 0.9495], ["Zr", 0.6247, 0.6281, 0.9067], ["Zr", 0.043, 0.2483, 0.7267], ["O", 0.7957, 0.7535, 0.7364], ["Zr", 0.9905, 0.9579, 0.702], ["O", 0.9572, 0.8254, 0.6562], ["O", 0.116, 0.5471, 0.625], ["O", 0.6276, 0.0856, 0.6202], ["Zr", 0.5939, 0.843, 0.8367], ["O", 0.4513, 0.0316, 0.5239], ["O", 0.9635, 0.9932, 0.8174], ["O", 0.1677, 0.5807, 0.7113], ["Zr", 0.3663, 0.2174, 0.7304], ["O", 0.0287, 0.703, 0.9455], ["O", 0.7459, 0.2358, 0.5341], ["Zr", 0.1068, 0.6213, 0.553], ["O", 0.997, 0.4963, 0.528], ["O", 0.5003, 0.3278, 0.7059], ["O", 0.88, 0.3814, 0.9751], ["O", 0.6922, 0.9523, 0.5605], ["Zr", 0.785, 0.7209, 0.6732], ["O", 0.2958, 0.1149, 0.7834], ["O", 0.7182, 0.3055, 0.6848], ["Zr", 0.4384, 0.0952, 0.8237], ["O", 0.8631, 0.9589, 0.7455], ["O", 0.0338, 0.472, 0.8921], ["O", 0.3481, 0.4017, 0.6312], ["Zr", 0.3684, 0.7728, 0.5626], ["Zr", 0.311, 0.9404, 0.6676], ["Zr", 0.458, 0.7161, 0.7282], ["O", 0.5932, 0.8, 0.6863], ["O", 0.2857, 0.2583, 0.5251], ["O", 0.2847, 0.6209, 0.5657], ["Zr", 0.3476, 0.9122, 0.9108], ["O", 0.7824, 0.7277, 0.5247], ["Zr", 0.631, 0.3803, 0.8405], ["O", 0.2619, 0.7718, 0.8994], ["O", 0.9788, 0.6113, 0.7851], ["O", 0.2261, 0.266, 0.9036], ["O", 0.1375, 0.995, 0.6612], ["O", 0.7391, 0.5105, 0.8631], ["O", 0.1904, 0.5975, 0.8369], ["O", 0.4272, 0.9075, 0.6187], ["Zr", 0.2047, 0.4392, 0.6669], ["O", 0.3924, 0.8747, 0.9779], ["O", 0.8589, 0.3708, 0.4835], ["O", 0.8952, 0.2234, 0.7663], ["Zr", 0.3892, 0.3383, 0.9095], ["Zr", 0.9172, 0.8132, 0.7912], ["Zr", 0.5239, 0.4561, 0.6588], ["Zr", 0.8705, 0.8953, 0.8963], ["O", 0.2018, 0.7898, 0.6356], ["O", 0.6985, 0.2134, 0.8164], ["O", 0.9371, 0.1281, 0.6793], ["O", 0.7506, 0.9385, 0.6682], ["O", 0.1771, 0.0953, 0.5899], ["O", 0.074, 0.173, 0.8477], ["Zr", 0.1237, 0.1114, 0.913], ["Zr", 0.7546, 0.1286, 0.6629], ["O", 0.6227, 0.597, 0.4973], ["O", 0.5718, 0.7695, 0.7731], ["O", 0.9482, 0.0099, 0.5957], ["O", 0.0198, 0.2673, 0.5597], ["O", 0.5445, 0.9829, 0.7925], ["O", 0.2243, 0.3187, 0.7207], ["Zr", 0.0237, 0.1774, 0.6138], ["O", 0.4981, 0.2449, 0.571], ["O", 0.6253, 0.1202, 0.4812], ["O", 0.4958, 0.2165, 0.7771], ["O", 0.1422, 0.663, 0.4934], ["Zr", 0.6112, 0.8925, 0.6206], ["Zr", 0.6384, 0.1372, 0.9073], ["Zr", 0.2742, 0.0776, 0.5363], ["O", 0.0777, 0.3639, 0.7866], ["O", 0.5437, 0.4895, 0.5909], ["Zr", 0.1421, 0.6349, 0.9042], ["O", 0.0268, 0.9686, 0.9046], ["O", 0.0861, 0.3028, 0.6576], ["O", 0.0908, 0.0753, 0.7449], ["Zr", 0.8745, 0.1581, 0.8271], ["O", 0.4373, 0.5792, 0.6865], ["O", 0.5032, 0.2164, 0.9459], ["Zr", 0.6519, 0.2654, 0.7482], ["Zr", 0.1019, 0.9116, 0.5999], ["O", 0.9064, 0.339, 0.8447], ["O", 0.8532, 0.2736, 0.6189], ["O", 0.9334, 0.4017, 0.7157], ["Zr", 0.6126, 0.1246, 0.5502], ["O", 0.6763, 0.0997, 0.723], ["O", 0.1376, 0.8387, 0.8025], ["O", 0.4955, 0.2327, 0.8649], ["O", 0.9362, 0.9404, 0.5061], ["O", 0.4992, 0.6967, 0.8575], ["Zr", 0.0745, 0.687, 0.6684], ["O", 0.3048, 0.4051, 0.8498], ["O", 0.8632, 0.8739, 0.9684], ["O", 0.6881, 0.5448, 0.6676], ["Zr", 0.4008, 0.3818, 0.5619], ["O", 0.0124, 0.7677, 0.5723], ["O", 0.6982, 0.788, 0.8895], ["O", 0.246, 0.5329, 0.9386], ["O", 0.7528, 0.5451, 0.9449]]}, "definitions": "The barrier for holes is the channel's valence edge less the insulator's, and that for electrons is the insulator's conduction edge less the channel's. By our own rule, the glass's valence edge passes over one filled level for every 20 anions, which in oxides usually puts it 0.2 to 0.7 eV under the highest, and with nitrogen can put it further. Its conduction edge passes over up to as many empty levels that are spread over fewer than ten atoms.", "run_times": ["r²SCAN and HSE06 on the channel's crystal in our DFT code (8 atoms): 41 s on 16 vCPUs (AMD EPYC).", "melt, quench and vibrations of the glass with PET-MAD, 6 runs (99 atoms): 888 to 1,535 s each on 4 vCPUs (AMD EPYC, Intel Xeon).", "r²SCAN relaxation of the glass in our DFT code, 6 runs (99 atoms): 70 to 394 s each on 16 vCPUs (AMD EPYC, Intel Xeon).", "levels of the glass in our DFT code, once with HSE06 and twice with dielectric-dependent PBE0, 6 runs (99 atoms): 195 to 486 s each on 16 vCPUs (AMD EPYC, Intel Xeon).", "melt and quench of the insulator on the channel with PET-MAD, 10 runs (226 atoms): 1,112 to 1,556 s each on 16 vCPUs (AMD EPYC, Intel Xeon).", "r²SCAN relaxation of the stack in our DFT code, 10 runs (226 atoms): 187 to 436 s each on 16 vCPUs (AMD EPYC, Intel Xeon)."]}